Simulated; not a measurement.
{"formula": "MnPaGe2O8", "space_group": "I-4m2", "property": "relaxed structure and formation energy", "method": {"name": "r²SCAN+U (U = 1.7 eV on Mn)", "program": "dft", "known_error": "On oxides and halides with a U in our tests, it missed measured formation enthalpies by 0.03 eV per atom and volumes by 1% on average."}, "notes": ["A learned potential took the relaxation's first steps, and DFT finished it. No distortion of lower symmetry was looked for, except any that an order of spins or orbitals brings, so the crystal may be unstable against one.", "The hull is built from a list of measured and predicted phases of these elements, in the same method. Most of those were relaxed by a learned potential and then loosely by DFT, which in a few left the potential's cell as it was.", "The energies of the metals with a U, and of O₂, F₂ and Cl₂, each have a shift that is fitted to measured formation enthalpies.", "A label such as Ge1 counts that element's sites, in the structure's order.", "Our list of phases has no other structure of this formula, so none was compared.", "Few compounds of Pa have been made, so a missing competing phase is likelier than usual.", "Protactinium has no stable isotope, so this crystal is radioactive.", "r²SCAN+U can choose the wrong magnetic order, or give one to a crystal that really has none."], "caution": "Some of these results are doubtful; see the notes after them.", "structure": {"cell": {"a": 6.697, "c": 6.538}, "sites": [["Mn", "2a", 0, 0, 0], ["Pa", "2c", 0, 0.5, 0.25], ["Ge", "2b", 0, 0, 0.5], ["Ge", "2d", 0, 0.5, 0.75], ["O", "8i", 0.1895, 0, 0.6791], ["O", "8i", 0.3043, 0, 0.0658]], "relaxed_in": "r²SCAN+U (U = 1.7 eV on Mn)", "before_relaxation": {"source": "a calculated one from the Alexandria database", "space_group": "I-4m2", "cell": {"a": 6.799, "c": 6.594}, "sites": [["Mn", "2a", 0, 0, 0], ["Pa", "2c", 0, 0.5, 0.25], ["Ge", "2b", 0, 0, 0.5], ["Ge", "2d", 0, 0.5, 0.75], ["O", "8i", 0.1901, 0, 0.6792], ["O", "8i", 0.308, 0, 0.0631]]}}, "values": {"formation_energy_eV_per_atom": -2.373, "energy_above_hull_meV_per_atom": 160, "band_gap_eV": 0.0, "states_at_fermi_level_per_eV_per_atom": 0.05, "unenhanced_sommerfeld_coefficient_mJ_per_K2_per_mol_of_atoms": 0.11, "density_g_per_cm3": 6.33, "volume_Å3_per_atom": 12.22, "magnetic_order": "ferromagnetic", "kind_of_order_is_decided_in_this_method": true, "net_moment_μB_per_formula_unit": 4.0, "formation_energy_with_spin_orbit_eV_per_atom": -2.384, "band_gap_with_spin_orbit_eV": 0.0, "states_at_fermi_level_with_spin_orbit_per_eV_per_atom": null, "dimensions_of_bonding": 3, "is_polar": false, "nearest_neighbours_Å": {"Ge–O": 1.73, "Mn–O": 2.08, "Pa–O": 2.13}, "neighbours": {"Mn": "8 O (4 at 2.08 and 4 at 2.45 Å)", "Pa": "8 O (4 at 2.13 and 4 at 2.45 Å)", "Ge1": "4 O at 1.73 Å [GeO₄ tetrahedron, angles 95 to 117°]", "Ge2": "4 O at 1.78 Å [GeO₄ tetrahedron, angles 95 to 117°]", "O1": "1 Ge at 1.73 Å, 1 Pa at 2.13 Å and 1 Mn at 2.45 Å", "O2": "1 Ge at 1.78 Å, 1 Mn at 2.08 Å (Ge–O–Mn 149°) and 1 Pa at 2.45 Å"}, "shortest_distances_of_other_pairs_Å": {"Mn–Ge": 3.27, "Pa–Ge": 3.27, "Mn–Pa": 3.73, "Ge–Ge": 3.73}, "lowest_mixture_of_other_formulas": [{"formula": "GeO2", "space_group": "P4_2/mnm", "share_of_atoms": 0.5, "formation_energy_eV_per_atom": -1.917, "structure_is_from": "the Materials Project"}, {"formula": "MnPaO4", "space_group": "P2/c", "share_of_atoms": 0.5, "formation_energy_eV_per_atom": -3.149, "structure_is_by_analogy": true}], "energy_above_that_mixture_meV_per_atom": 160}, "notes_on_the_results": {"notes": ["The values with spin–orbit coupling rest on a further run, with no atom moved and the spins started along c. All the others leave it out. With Pa to Cm we haven't tested the coupling's effect on the formation energy against measurement, and it can differ much between functionals and between programs. The states vary steeply with energy near the Fermi level, so their average can be far from the density at that level itself.", "The states at the Fermi level are averaged over about 0.1 eV. Its bands overlap so little that this average may be what gives it most of them, so they and the Sommerfeld coefficient are only rough.", "Through its 8 O, Mn shares edges with 4 Pa and 2 Ge, and corners with 4 Ge. Through its 8 O, Pa shares edges with 4 Mn and 2 Ge, and corners with 4 Ge. Through its 4 O, Ge1 shares edges with 2 Mn, and corners with 4 Pa. Through its 4 O, Ge2 shares edges with 2 Pa, and corners with 4 Mn.", "The formation energy is relative to Mn's fitted energy, tetragonal Pa, diamond Ge and O₂'s fitted energy.", "The Mn ions lie on a symmetry axis and, by a rough count from the net moment, may have their d level partly filled, and no run started from a Jahn–Teller distortion that alternates from ion to ion. So r²SCAN+U could have missed a gap that needs such a distortion, or an order of the orbitals or charges.", "Occupations of the d shells' natural orbitals, out of 1 for each spin, with U = 1.7 eV on Mn: Mn, majority 1.00, 0.99 × 3, 0.52 and minority 0.16, 0.08, 0.07 × 2, 0.06.", "The electrons with a U may settle in several states, and this is the lowest that a search found in this cell.", "It has no gap, as the valence and conduction bands overlap, by at least 0.05 eV.", "With spin–orbit coupling it has no gap, as the valence and conduction bands, of both spins together, overlap by at least 0.05 eV. Without it there is none, as they overlap by at least 0.05 eV. The two overlaps come from different k-points, so a change in them needn't all be the coupling's.", "The crystal comes out as a metal with its U, which suits insulators: a U favours moments, and an order of charges or orbitals that would open a gap can be missed.", "In r²SCAN+U, opposed spins were also started from the starting structure. Of those three starts, the lowest that still had large spins opposed to each other relaxes to a state that is antiferromagnetic, and lies 4.2 meV per Mn above the ground state.", "r²SCAN+U can leave a compound of trivalent Mn without a gap, and in another magnetic order, where the real one is an insulating antiferromagnet."]}, "run_times": {"relaxation_and_ground_state": ["The learned potential PET-OMat, first guess at the structure, which DFT may not use (12 atoms): 8 s on 4 vCPUs (Intel Xeon).", "r²SCAN+U single point, 8 runs (spin-polarised): from 11 s (12 atoms, 32 k-points, light settings) to 90 s (24 atoms, 96 k-points, light settings) on 4 vCPUs (Intel Xeon), summing to 5.2 min.", "r²SCAN+U single point, 13 runs (spin-polarised): from 19 s (24 atoms, 96 k-points, light settings) to 4.3 min (48 atoms, 64 k-points, light settings) on 16 vCPUs (Intel Xeon), summing to 14 min.", "r²SCAN+U single point (48 atoms, 256 k-points, spin-polarised): 5.0 min on 32 vCPUs (Intel Xeon).", "r²SCAN+U search for the lowest filling of the orbitals, 2 runs (12 atoms, 3×3×3 k-mesh, spin-polarised, light settings): 10 to 12 s each on 4 vCPUs (Intel Xeon).", "r²SCAN+U relaxation, 2 runs (spin-polarised, 8 steps): 1.9 min (12 atoms, 256 k-points) and 7.2 min (24 atoms, 128 k-points) on 16 vCPUs (Intel Xeon).", "r²SCAN+U single point with band energies, 4 runs (12 atoms, 1,024 k-points, spin-polarised): from 44 s (bands at 1 k-point) to 99 s (bands at 465 k-points) on 16 vCPUs (Intel Xeon), summing to 4.3 min.", "r²SCAN+U single point with density of states (12 atoms, 5×5×5 k-mesh, 10×10×10 k-mesh for the density of states, spin-polarised): 21 s on 16 vCPUs (Intel Xeon).", "r²SCAN+U+SOC single point with density of states (12 atoms, 5×5×5 k-mesh, 10×10×10 k-mesh for the density of states): 1.9 min on 16 vCPUs (Intel Xeon).", "r²SCAN+U+SOC single point with band energies (12 atoms, 5×5×5 k-mesh, bands at 12 k-points): 31 s on 16 vCPUs (AMD EPYC).", "Together these used 11 vCPU-hours."]}}